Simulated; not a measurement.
{"formula": "Ca4Zn3FeSi8O24", "space_group": "P1", "property": "band gap and magnetic moments under pressure", "method": {"name": "r²SCAN+U (U = 2.5 eV on Fe), from cells of slightly less and more volume with the shape and atoms relaxed, at 0 K", "program": "dft", "known_error": "In our tests of r²SCAN on nine mostly stiff crystals without moments, the gap's dE/d ln V was on average 1.0 eV from the measured one and its dE/dP 7 meV per GPa, though a soft crystal's error per GPa can be many times that, and those tests say nothing of a magnet's slopes."}, "notes": ["The remaining notes are on the crystal's structure and ground state.", "In our tests on oxides, the gap in r²SCAN with a U missed measured ones by 0.5 eV on average, and was about as often too wide as too narrow.", "r²SCAN+U can choose the wrong magnetic order, or give one to a crystal that really has none."], "caution": "The crystal's structure or ground state is in some doubt; see the notes after the results.", "structure": {"cell": {"a": 5.259, "b": 6.633, "c": 13.322, "alpha": 90.73, "beta": 101.26, "gamma": 101.46}, "sites": [["Ca", "1a", 0, 0, 0], ["Ca", "1a", 0.2006, 0.3996, 0.7031], ["Ca", "1a", 0.4941, 0.9955, 0.5009], ["Ca", "1a", 0.7018, 0.3973, 0.2007], ["Zn", "1a", 0.3048, 0.6044, 0.3038], ["Zn", "1a", 0.3976, 0.7935, 0.8988], ["Zn", "1a", 0.8031, 0.6051, 0.805], ["Fe", "1a", 0.8966, 0.7908, 0.3976], ["Si", "1a", 0.0606, 0.5061, 0.0413], ["Si", "1a", 0.1408, 0.8932, 0.6638], ["Si", "1a", 0.2369, 0.0778, 0.253], ["Si", "1a", 0.4682, 0.3206, 0.9486], ["Si", "1a", 0.5563, 0.5037, 0.542], ["Si", "1a", 0.6427, 0.8913, 0.1602], ["Si", "1a", 0.7328, 0.0788, 0.7553], ["Si", "1a", 0.9653, 0.3185, 0.4494], ["O", "1a", 0.0599, 0.6726, 0.9549], ["O", "1a", 0.0819, 0.5867, 0.1563], ["O", "1a", 0.1188, 0.81, 0.5495], ["O", "1a", 0.1417, 0.727, 0.7505], ["O", "1a", 0.2395, 0.9053, 0.3361], ["O", "1a", 0.2685, 0.3285, 0.5182], ["O", "1a", 0.2917, 0.3689, 0.0359], ["O", "1a", 0.3346, 0.0903, 0.9076], ["O", "1a", 0.3678, 0.3087, 0.2941], ["O", "1a", 0.4137, 0.0308, 0.1657], ["O", "1a", 0.428, 0.0693, 0.6876], ["O", "1a", 0.4706, 0.4941, 0.8657], ["O", "1a", 0.5507, 0.6682, 0.455], ["O", "1a", 0.5817, 0.5851, 0.6571], ["O", "1a", 0.6207, 0.8114, 0.0453], ["O", "1a", 0.6402, 0.723, 0.2456], ["O", "1a", 0.7305, 0.9043, 0.8378], ["O", "1a", 0.7727, 0.3306, 0.017], ["O", "1a", 0.7862, 0.3658, 0.5355], ["O", "1a", 0.8362, 0.0867, 0.4092], ["O", "1a", 0.8675, 0.3089, 0.7967], ["O", "1a", 0.9093, 0.0305, 0.6682], ["O", "1a", 0.9312, 0.066, 0.1854], ["O", "1a", 0.9673, 0.4909, 0.3655]], "relaxed_in": "r²SCAN+U (U = 2.5 eV on Fe)", "starting_structure": "a calculated one from the Materials Project"}, "values": {"gap_slope_with_pressure_meV_per_GPa": null, "gap_slope_with_log_volume_eV": null, "least_direct_gap_slope_with_log_volume_eV": null, "log_moment_slope_with_log_volume": null, "hydrostatic_bulk_modulus_GPa": null}, "ground_state": {"method": "r²SCAN+U", "program": "dft", "energy_above_hull_meV_per_atom": 8, "band_gap_eV": 2.97, "magnetic_order": "ferromagnetic", "kind_of_order_is_decided_in_this_method": false}, "notes_on_the_results": {"notes": ["Under pressure the cell's shape doesn't follow smoothly, so the numbers that follow may be far off, and don't count as results. With 2% less and more volume (steps of 0.02 in ln V), and the shape and atoms relaxed, in the same magnetic order, the pressure changes by +2.42 and −2.10 GPa, which is a bulk modulus of 113 GPa. Each 1% of volume changes a by 0.36%, b by 0.31% and c by 0.32%, and the angles too. The r²SCAN+U gap changes by +40 meV when squeezed and by −35 meV when stretched, so dE/d ln V is −1.88 eV and dE/dP is 16.7 meV per GPa. The least direct gap is given no slope, since the cell folds the bands of a smaller one. The integral of the spin density's size, which is 0.10 μB per atom, changes by +0.01% when squeezed and by −0.01% when stretched, so d ln m/d ln V is 0.00. The net moment doesn't change.", "The remaining notes are on the crystal's structure and ground state.", "The magnetic order is undecided, since the lowest states are too close to rank with confidence."]}, "run_times": {"this_property": ["r²SCAN+U relaxation in a fixed cell, 11 runs (40 atoms, 96 k-points, spin-polarised): from 3.2 min (2 steps) to 16 min (6 steps) on 16 vCPUs, summing to 1.8 h.", "r²SCAN+U single point with band energies, 3 runs (40 atoms, 96 k-points, spin-polarised): from 99 s to 2.7 min (both of those: bands at 40 k-points) on 16 vCPUs (AMD EPYC), summing to 6.3 min.", "Together these used 31 vCPU-hours."]}}